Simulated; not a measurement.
{"material": "amorphous Si₈₉Ge₁₁ oxide", "nominal_atomic_percent": {"Ge": 3.67, "O": 66.67, "Si": 29.67}, "how_its_cells_were_made": "The learned potential PET-MAD-S 1.6 cooled 6 melts of about 100 atoms (starting temperature 4400 to 4500 K) at 97 to 99 K/ps, with its pressure corrected to DFT's, to 45% of their starting temperature, and then to 300 K in a few ps. VASP, in r²SCAN+rVV10 without spin, then relaxed each glass's atoms and volume at 0 K. Springs kept the hot anions from pairing. So fast a quench leaves more disorder than a real glass has, and the composition may really crystallise or unmix.", "cell": "Number 2 of 6. One cell's values scatter about the glass's.", "atoms_in_the_cell": {"Ge": 3, "O": 66, "Si": 30}, "structure": {"method": "A learned potential's quench, last relaxed in r²SCAN+rVV10 by our DFT code.", "cubic_cell_side_angstrom": 11.354, "positions_angstrom": {"Ge": [[0.77, 6.93, 5.32], [8.9, 6.42, 10.55], [1.21, 10.85, 7.13]], "O": [[10.27, 9.28, 10.42], [6.24, 9.29, 7.26], [9.66, 0.18, 4.6], [10.81, 7.91, 4.74], [8.27, 10.2, 8.77], [0.28, 0.72, 6.3], [0.06, 9.57, 7.13], [5.08, 6.55, 3.36], [8.09, 6.0, 0.68], [0.44, 8.8, 2.55], [4.12, 5.47, 1.15], [2.67, 7.28, 2.37], [1.2, 3.26, 2.55], [11.27, 3.98, 9.82], [6.24, 5.01, 5.25], [9.89, 7.02, 2.41], [10.55, 4.15, 7.24], [10.56, 6.76, 11.02], [7.01, 4.48, 10.04], [2.94, 2.45, 4.37], [9.72, 8.06, 8.16], [4.02, 0.35, 2.66], [8.98, 2.94, 9.16], [0.81, 8.03, 9.19], [1.3, 8.11, 0.23], [7.65, 0.06, 2.89], [2.66, 10.02, 6.6], [1.71, 0.19, 8.66], [4.66, 6.15, 10.09], [1.4, 0.66, 2.21], [8.34, 2.91, 0.38], [8.41, 2.56, 3.05], [2.19, 4.79, 10.82], [4.66, 9.21, 5.12], [6.67, 7.55, 5.19], [4.56, 3.81, 10.28], [3.62, 2.78, 1.82], [2.32, 7.78, 5.09], [6.75, 0.49, 7.34], [9.23, 5.5, 9.1], [10.49, 1.97, 1.58], [7.66, 5.93, 3.27], [0.51, 6.88, 7.02], [9.01, 1.59, 6.61], [5.88, 10.76, 9.56], [3.0, 1.52, 6.88], [6.81, 3.08, 6.97], [0.28, 5.29, 4.91], [8.03, 7.87, 10.08], [9.25, 9.36, 3.23], [2.1, 2.81, 9.02], [4.94, 0.93, 0.29], [6.9, 1.55, 4.92], [1.62, 3.66, 6.33], [3.07, 4.89, 3.44], [2.66, 9.79, 1.57], [7.37, 10.01, 5.04], [5.61, 5.13, 7.9], [10.76, 2.74, 5.05], [5.98, 2.06, 2.46], [6.7, 1.85, 9.94], [9.68, 4.5, 2.06], [4.27, 3.69, 6.25], [2.39, 10.28, 4.09], [1.25, 2.34, 0.08], [4.18, 1.25, 9.18]], "Si": [[3.77, 5.08, 11.0], [11.3, 8.13, 7.84], [4.65, 1.52, 1.75], [2.59, 10.99, 2.65], [6.41, 6.27, 4.25], [0.75, 2.02, 1.59], [2.76, 1.44, 8.49], [9.04, 8.93, 9.36], [3.03, 9.28, 5.21], [9.24, 2.98, 1.73], [8.49, 10.55, 3.99], [10.27, 1.28, 5.63], [6.76, 10.49, 8.23], [3.75, 6.09, 2.59], [7.21, 1.55, 3.34], [2.95, 2.84, 5.95], [1.78, 8.46, 1.71], [0.05, 8.07, 10.61], [5.75, 4.22, 6.56], [5.55, 4.9, 9.49], [10.04, 4.13, 8.78], [6.21, 9.04, 5.64], [7.4, 1.66, 6.46], [0.09, 3.98, 5.89], [1.36, 3.48, 10.29], [2.73, 3.36, 3.05], [8.81, 5.86, 2.14], [5.42, 0.87, 10.11], [10.43, 8.28, 3.22], [7.76, 3.03, 10.23]]}}, "density": {"method": "The volume that VASP's r²SCAN+rVV10 gave after the learned potential's quench.", "known_error": "It was 4% from the measured density (root mean square) in 45 oxide glasses and dense films.", "g_per_cm3": 2.4}, "thermal_conductivity": {"method": "Calculated by the harmonic theory of Allen and Feldman, in r²SCAN+rVV10 without spin, by our plane-wave PAW DFT code. That relaxed the cell's atoms again at its volume, to 0.003 eV/Å, and found its force constants by perturbation theory, at 500 eV and Γ. They were interpolated to 4×4×4 wavevectors, with the long-ranged forces of the Born charges. A mode's diffusivity sums its couplings to the others by the heat flux, and we gave that sum's delta function a Gaussian's standard deviation of 1.5 meV, which is four spacings of the lower half of the modes. The modes have Bose–Einstein statistics, and the structure is frozen at every temperature. Anharmonicity, the long free paths of sound waves, any electrons' heat and a film's interfaces are left out.", "known_error": "It usually reads low, and it failed its check on films. For about 55 bulk oxide glasses at room temperature, it gave a median 0.8 of the measured value, and 0.65 to 1.1 for eight in ten. About a quarter of those were measured as diffusivities, which we multiplied by our own heat capacities. For 19 oxide and nitride films the median was 0.8 too, but that range was 0.5 to 1.6, and it predicted the changes between one laboratory's films no better than assuming none. In–Zn and In–Ga–Zn oxides read 0.45 to 0.75, and no oxide of Hf or Zr could be checked. Other temperatures are nearly unchecked, and the cold values can be much lower still, as Si₃N₄'s was at 100 K.", "at_300_k_w_per_m_k": 0.978, "along_x_y_and_z_at_300_k_w_per_m_k": [1.06, 0.848, 1.03], "by_temperature_w_per_m_k": {"100 K": 0.497, "150 K": 0.688, "200 K": 0.818, "250 K": 0.91, "300 K": 0.978, "400 K": 1.07, "500 K": 1.13, "600 K": 1.16}}, "dielectric_response": {"method": "Perturbation theory in r²SCAN+rVV10 by our DFT code, on a shifted 2×2×2 mesh, with the ions' part from the harmonic modes at Γ. One soft mode can dominate that part in a cell.", "known_error": "These weren't themselves checked against measurements. In 356 oxide cells both constants were a median 2% above those of a method in VASP, whose static constant erred by about 25% against measured oxides. That one was 1.6 to 1.8 times too high for five of nine films with much La or Zr, and only 0.4 to 0.6 of the four highest measured constants, those of Nb₂O₅, SrTa₂O₆, LaLuO₃ and a bismuth borate.", "electronic_dielectric_constant": 2.21, "static_dielectric_constant": 4.04, "mean_born_charges_e": {"Ge": 3.16, "O": -1.62, "Si": 3.26}}, "run_times": ["r²SCAN+rVV10 relaxation, perturbation theory with a field and Allen–Feldman sums in our DFT code (99 atoms): 467 s on 16 vCPUs (AMD EPYC)."]}